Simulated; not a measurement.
{"material": "amorphous B₆₀H₂₈Si₁₂ at 1.875 g/cm³", "family": "covalent amorphous films", "design": {"base": "B", "second": "H", "second_percent": 28, "third": "Si", "third_percent": 12, "fourth": null, "fourth_percent": 0, "packing": 88}, "nominal_atomic_percent": {"B": 60.0, "H": 28.0, "Si": 12.0}, "method": "One cell of this glass, which learned potentials quenched from the melt and DFT then relaxed. One cell's values scatter about the glass's. Springs hindered gas molecules from forming while it was hot, and where there is Si they also hinder any O from bonding to C or H. The density is an input. So fast a quench leaves far more dangling bonds than a real film has, and the composition may really crystallise or unmix. VASP then calculated the cells in r²SCAN+rVV10 at one k-point, without spin. A cell counts as relaxed if no force is over 0.15 eV/Å. A learned potential proposes how the ions follow a strain or a field, and directions in which it slides are pinned. That can leave one cell's modulus a fifth too high. The moduli are Voigt's averages, an upper bound. Neighbours are counted within 0.4 Å of the sum of their covalent radii but not across four-membered rings, and their means are over the atoms other than hydrogen. The mean bond length averages each kind of bond's median, and leaves out bonds to hydrogen. The formation energy is from the elements' crystals and molecules, whose runs had their own cutoff and k-meshes, with no correction. The electrons' responses are plain r²SCAN's. The spectrum is of independent electrons on a finer mesh, with the empty bands raised by HSE06's shift. The index is at 633 nm, from ε∞ in a finite field, with that spectrum's dispersion. A defect's absorption can pull a cell's index below √ε∞.", "check_against_measurements": {"summary": "Against measurements on deposited films, at their measured densities, this method's mean error, and its root-mean-square error in a change, were: Young's modulus 15% high and 31% (9 cases, and 4 with no value); index 31% high and 76% (10 cases, and 7 with no value); dielectric constant κ 4% low and 23% (13 cases, and 1 with no value). Over amorphous materials of all sorts, they were 1% high and 2% for 50 bond lengths, and 1% high and 13% for 53 coordination numbers. The index did no better than predicting no change. No formation energy or thermal conductivity was compared.", "properties": {"Young's modulus": {"bar": "missed, with an error in a change of 31%, against a bar of 22% and 143% for predicting no change", "least_change_taken_as_resolved": "37%"}, "dielectric constant κ": {"bar": "missed, with an error in a change of 23%, against a bar of 15% and 40% for predicting no change", "least_change_taken_as_resolved": "27%"}, "mean bond length": {"bar": "missed, with an error in a change of 2.7% among films, against a bar of 2% and 22% for predicting no change", "least_change_taken_as_resolved": "4%"}, "mean coordination number": {"bar": "missed, with an error in a change of 13% (15% among films), against a bar of 10% and 69% for predicting no change", "least_change_taken_as_resolved": "17%"}}, "failed": {"refractive index": "an error in a change of 76%, against a bar of 3.5% and 18% for predicting no change"}}, "atoms_in_the_cell": {"B": 75, "H": 35, "Si": 15}, "density_g_per_cm3": 1.875, "youngs_modulus_gpa": 130.7, "mean_coordination": 5.644, "mean_bond_length_angstrom": 1.837, "formation_energy_ev_per_atom": 0.118, "pressure_gpa": 1.605, "bulk_modulus_gpa": 79.158, "shear_modulus_gpa": 53.355, "hse06_gap_between_levels_at_gamma_ev": 1.076, "failures": ["It gave no response to a field. Its ε∞ was very uneven or far too large, as a level in the gap can make it, and is left out."], "structure_from_the_learned_potential": {"cubic_cell_side_angstrom": 10.392, "positions_angstrom": {"B": [[10.191, 6.67, 9.886], [2.231, 8.316, 10.028], [4.231, 6.581, 0.983], [0.931, 8.365, 5.752], [1.616, 9.878, 5.032], [9.482, 1.88, 1.369], [3.674, 8.943, 2.674], [10.02, 5.807, 7.075], [5.308, 1.83, 5.813], [7.579, 8.394, 4.727], [8.155, 9.732, 5.599], [1.031, 3.807, 0.25], [3.158, 7.329, 2.338], [4.225, 3.281, 6.543], [6.027, 3.005, 3.301], [9.685, 5.353, 8.834], [4.554, 2.201, 3.043], [0.095, 2.479, 8.202], [5.054, 7.436, 9.935], [9.53, 0.24, 6.187], [3.181, 10.248, 1.698], [0.757, 10.04, 6.425], [3.401, 1.982, 5.734], [8.49, 8.179, 6.465], [0.751, 8.015, 9.19], [8.607, 2.77, 0.112], [6.024, 4.166, 4.502], [8.462, 6.806, 9.253], [1.335, 3.419, 8.959], [9.991, 7.382, 6.128], [5.56, 9.038, 0.017], [8.738, 7.957, 3.536], [1.541, 0.824, 10.162], [9.933, 3.735, 9.471], [6.879, 4.347, 2.826], [0.36, 0.942, 5.177], [0.059, 0.686, 0.617], [4.244, 1.125, 4.485], [9.91, 3.513, 0.97], [3.109, 3.665, 5.192], [10.341, 0.68, 9.182], [10.19, 9.387, 8.684], [4.631, 4.566, 5.431], [3.954, 8.922, 9.463], [2.488, 7.036, 0.821], [9.022, 2.142, 8.967], [2.678, 9.937, 0.084], [0.938, 2.207, 1.136], [8.904, 1.056, 10.327], [3.429, 7.122, 9.797], [5.259, 9.317, 1.75], [3.119, 2.379, 4.026], [10.283, 7.629, 4.338], [0.655, 0.106, 3.735], [4.183, 8.277, 5.901], [4.836, 7.706, 2.418], [8.545, 6.434, 6.313], [2.244, 8.707, 1.474], [2.168, 2.526, 10.18], [8.225, 9.652, 3.747], [9.423, 0.14, 4.485], [9.897, 9.209, 3.509], [4.288, 3.867, 3.748], [8.557, 8.698, 8.275], [1.54, 1.674, 8.686], [7.65, 7.237, 7.63], [5.806, 7.642, 1.055], [5.846, 1.434, 3.96], [5.903, 3.541, 6.119], [9.476, 8.237, 9.816], [6.701, 2.602, 4.9], [4.387, 10.276, 0.315], [8.329, 5.646, 7.842], [9.991, 8.952, 7.014], [0.559, 6.43, 8.383]], "H": [[0.942, 7.469, 3.718], [6.802, 5.095, 4.086], [5.356, 7.113, 3.463], [3.971, 4.651, 2.918], [1.904, 4.185, 8.239], [0.681, 2.065, 5.34], [4.017, 3.429, 7.705], [7.503, 3.18, 0.278], [4.358, 1.973, 1.896], [8.081, 5.886, 5.381], [4.542, 5.712, 5.715], [0.262, 4.909, 6.379], [6.247, 5.143, 2.207], [2.753, 6.662, 3.237], [7.567, 4.754, 7.872], [8.416, 7.409, 2.543], [6.519, 9.476, 9.88], [4.803, 0.934, 10.328], [10.301, 2.735, 7.065], [5.682, 6.812, 9.134], [8.413, 5.87, 1.337], [6.475, 7.332, 7.573], [7.745, 9.54, 8.475], [6.617, 1.08, 8.328], [9.034, 1.015, 6.907], [7.138, 10.327, 6.202], [8.149, 2.188, 8.173], [9.09, 8.718, 0.454], [6.582, 5.034, 0.065], [4.44, 5.419, 1.074], [8.013, 0.279, 10.392], [9.042, 1.696, 2.459], [3.327, 2.649, 0.026], [7.865, 2.439, 5.087], [6.566, 3.789, 7.054]], "Si": [[2.471, 0.746, 7.108], [8.843, 4.644, 2.314], [1.999, 1.38, 2.639], [6.488, 10.184, 3.107], [5.662, 8.084, 4.771], [3.536, 9.65, 4.528], [0.968, 5.754, 0.958], [2.563, 7.17, 6.017], [1.693, 5.119, 5.162], [0.548, 9.641, 1.868], [2.424, 6.569, 8.224], [4.155, 9.47, 7.517], [5.881, 0.531, 7.178], [0.276, 5.777, 3.332], [7.165, 6.365, 0.313]]}}, "structure_relaxed_by_dft": {"cubic_cell_side_angstrom": 10.392, "positions_angstrom": {"B": [[10.18, 6.714, 9.767], [2.153, 8.365, 9.889], [4.143, 6.601, 0.913], [1.126, 8.187, 5.791], [1.549, 9.648, 4.844], [9.381, 1.953, 1.339], [3.983, 9.173, 2.494], [9.779, 5.675, 7.026], [5.367, 1.75, 5.784], [7.472, 8.513, 4.386], [8.141, 9.635, 5.576], [0.963, 3.882, 0.235], [3.12, 7.579, 2.191], [4.334, 3.206, 6.579], [6.078, 3.024, 3.294], [9.573, 5.44, 8.792], [4.577, 2.209, 3.037], [0.052, 2.541, 8.2], [4.938, 7.398, 9.84], [9.583, 10.276, 6.374], [2.802, 10.237, 1.714], [1.046, 9.827, 6.47], [3.468, 1.929, 5.74], [8.832, 8.437, 6.752], [0.659, 8.13, 9.072], [8.5, 2.778, 0.11], [6.125, 4.119, 4.545], [8.402, 6.91, 9.266], [1.33, 3.469, 8.943], [10.078, 7.294, 6.281], [5.433, 9.002, 10.331], [8.897, 7.949, 3.538], [1.5, 0.899, 10.17], [9.853, 3.817, 9.434], [6.931, 4.406, 2.888], [0.478, 0.701, 5.409], [0.011, 0.765, 0.612], [4.287, 1.101, 4.442], [9.836, 3.574, 0.902], [3.223, 3.59, 5.245], [10.286, 0.774, 9.195], [10.048, 9.501, 8.774], [4.762, 4.508, 5.503], [3.846, 8.792, 9.399], [2.394, 7.087, 0.763], [8.982, 2.208, 8.936], [2.615, 9.936, 0.062], [0.884, 2.271, 1.132], [8.82, 1.121, 10.336], [3.281, 7.049, 9.689], [5.583, 9.13, 1.656], [3.148, 2.353, 4.036], [10.372, 7.591, 4.46], [0.624, 0.224, 3.754], [4.21, 8.33, 5.83], [4.808, 7.695, 2.323], [8.477, 6.618, 6.353], [2.006, 8.701, 1.258], [2.154, 2.597, 10.146], [8.395, 9.679, 3.728], [9.454, 0.155, 4.592], [10.086, 9.195, 3.572], [4.36, 3.853, 3.795], [8.387, 8.746, 8.543], [1.599, 1.775, 8.676], [7.645, 7.494, 7.642], [5.795, 7.553, 0.945], [5.898, 1.389, 3.869], [6.015, 3.418, 6.142], [9.48, 8.285, 9.868], [6.759, 2.513, 4.864], [4.332, 10.15, 0.798], [8.179, 5.804, 7.816], [0.193, 8.588, 7.315], [0.489, 6.527, 8.145]], "H": [[0.945, 7.256, 3.718], [6.929, 5.06, 4.182], [5.215, 7.029, 3.367], [4.02, 4.699, 3.017], [2.027, 4.307, 8.225], [0.721, 1.834, 5.655], [4.11, 3.344, 7.743], [7.389, 3.157, 0.291], [4.293, 2.006, 1.913], [7.921, 6.276, 5.376], [4.688, 5.642, 5.853], [10.166, 4.725, 6.388], [6.292, 5.254, 2.329], [2.681, 7.081, 3.192], [7.3, 5.021, 7.85], [8.75, 7.426, 2.486], [6.284, 9.55, 9.734], [4.804, 0.836, 0.638], [10.269, 2.718, 7.044], [5.557, 6.802, 9.002], [8.399, 5.938, 1.328], [6.493, 7.706, 7.451], [7.616, 9.636, 8.645], [6.584, 1.083, 8.362], [9.149, 0.706, 7.087], [7.196, 10.298, 6.134], [8.128, 2.199, 8.111], [9.226, 8.709, 0.594], [6.583, 4.995, 0.051], [4.299, 5.432, 1.061], [7.939, 0.325, 0.015], [8.955, 1.805, 2.446], [3.305, 2.752, 0.021], [7.945, 2.357, 5.0], [6.709, 3.614, 7.07]], "Si": [[2.528, 0.795, 7.148], [8.832, 4.672, 2.284], [1.845, 1.494, 2.706], [6.656, 10.164, 2.993], [5.652, 8.032, 4.652], [3.561, 9.651, 4.385], [0.954, 5.798, 0.889], [2.743, 7.002, 5.976], [1.979, 5.063, 4.885], [0.33, 9.572, 1.739], [2.404, 6.117, 8.133], [4.158, 9.437, 7.527], [5.869, 0.503, 7.211], [0.327, 5.686, 3.293], [7.17, 6.322, 0.293]]}}, "run_times": ["melt and quenches on learned NEPs in LAMMPS, and an anneal on PET-MAD-S 1.6, 6 runs (125 atoms): 7,344 to 7,762 s each on 4 vCPUs (AMD EPYC).", "r²SCAN+rVV10 relaxation in VASP, 6 runs (125 atoms): 363 to 959 s each on 16 vCPUs (AMD EPYC, Intel Xeon).", "r²SCAN response to a field in VASP, 4 runs (125 atoms): 583 to 1,073 s each on 16 vCPUs (AMD EPYC).", "r²SCAN+rVV10 force constants in VASP, 4 runs (125 atoms): 403 to 610 s each on 16 vCPUs (AMD EPYC, Intel Xeon).", "r²SCAN+rVV10 elastic constants in VASP, 6 runs (125 atoms): 704 to 1,484 s each on 16 vCPUs (AMD EPYC).", "HSE06 levels in VASP, 4 runs (125 atoms): 58 to 87 s each on 16 vCPUs (AMD EPYC).", "r²SCAN optical spectrum in VASP, 4 runs (125 atoms): 275 to 445 s each on 16 vCPUs (AMD EPYC)."]}